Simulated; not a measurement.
{"formula": "NbIrIn", "space_group": "P-62m", "property": "orbital make-up of the electronic states", "method": {"name": "r²SCAN, with Löwdin's projections of the states", "program": "our DFT code", "known_error": "In our tests on 61 crystals, our DFT code and VASP agreed within 0.05 eV on a centre and 1 point on a share nine times in ten, but another choice of orbitals often changes a share by 10 to 60% of itself, and typically moves a centre by 0.1 eV, or by 0.3 for an early metal's d and 0.7 for a metal's p."}, "notes": ["Our DFT code projects the states on free atoms' orbitals, made orthogonal by Löwdin's method, and our own script averages over energy, so counts and shares are approximate.", "A shell's centre is the mean energy of the middle 80% of its filled states, over all its element's atoms, and its marks are the means around their 10% and 90% points. Its count includes its share of the bonds, so a formally empty shell has one too.", "Energies are from the Fermi level, and states are counted down to −12 eV, or −17 for Nb 4d, In 5s and In 5p. A shell may have gaps between its marks, so its centre is a mean and needn't be a level. Weight in a distant band can pull a mark far out, and the centre too.", "Densities of states are of both spins, and are converged to about 5%, except beside narrow peaks and in dips. Those at the Fermi level are averaged over about 0.1 eV, so beside a steep edge they take in its tail.", "The rest of the states lies in shells that aren't named, such as most elements' outer s, or in no orbital, as between the atoms. Most metals' empty p shells aren't projected on, so their neighbours' counts and shares take in part of that weight.", "These states are calculated without spin–orbit coupling, which would split In 5p and Ir 5d."], "values": {"filled_shells": {"Nb 4d": {"electrons_per_atom": 4.2, "centre_eV": -2.68, "lower_mark_eV": -5.7, "upper_mark_eV": -0.7}, "Ir 5d": {"electrons_per_atom": 7.9, "centre_eV": -3.31, "lower_mark_eV": -5.0, "upper_mark_eV": -1.6}, "In 5s": {"electrons_per_atom": 1.0, "centre_eV": -7.19, "lower_mark_eV": -9.4, "upper_mark_eV": -2.8}, "In 5p": {"electrons_per_atom": 2.3, "centre_eV": -3.9, "lower_mark_eV": -7.4, "upper_mark_eV": -1.1}}, "states_at_the_fermi_level_per_eV_per_atom": 0.4, "mean_states_per_eV_per_atom_in_ranges_from_the_fermi_level": {"−1.5 to 0 eV": 0.61, "−0.3 to 0 eV": 0.35, "0 to 0.3 eV": 0.41, "0 to 1.5 eV": 0.8}, "shares_at_the_fermi_level_percent": {"Nb 4d": 53, "Ir 5d": 26, "In 5p": 15, "In 5s": 1, "the rest": 6}, "states_at_the_fermi_level_per_eV_per_atom_of_its_element": {"Nb 4d": 0.64, "Ir 5d": 0.31, "In 5s": 0.009, "In 5p": 0.18}}, "structure": {"cell": {"a": 7.747, "c": 2.981}, "sites": [["Nb", "3f", 0.3704, 0, 0], ["Ir", "1a", 0, 0, 0], ["Ir", "2d", "1/3", "2/3", 0.5], ["In", "3g", 0.7054, 0, 0.5]], "relaxed_in": "r²SCAN", "starting_structure": "a calculated one from the Open Quantum Materials Database"}, "ground_state": {"method": "r²SCAN", "program": "our DFT code", "energy_above_hull_meV_per_atom": 61, "magnetic_order": "none"}, "notes_on_the_results": {"notes": ["Within 1.5 eV of the Fermi level the density of states, per eV and atom and averaged over about 0.1 eV, is highest (1.27) at +1.15 eV. Within 1.5 eV of the Fermi level it is lowest (0.33) at −0.45 eV."]}, "run_times": {"this_property": ["Our DFT code, r²SCAN single point with density of states (9 atoms, 432 k-points, 2,200-point k-mesh for the density of states): 60 s on 16 vCPUs (Intel Xeon)."]}}